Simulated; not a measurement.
{"formula": "MgAu5Al", "space_group": "P4/mmm", "property": "electric field gradients and quadrupole couplings", "method": {"name": "r²SCAN", "program": "dft", "known_error": "These runs use's own PAW data, which differ from the ground state's."}, "notes": ["The gradients are for atoms at rest. Vzz is the tensor's principal value of largest size. A coupling is the size of eQVzz/h, for the isotope's tabulated quadrupole moment Q (Stone, IAEA, INDC(NDS)-0833, 2021). A site's number counts its element's sites in the structure's order.", "Spin–orbit coupling is left out, which can move the gradients at and beside Au. In our tests it moved some heavy elements' by next to nothing, and Bi's in Bi₂Se₃ by over half."], "caution": "Some of these results are doubtful; see the notes after them.", "values": {"sites": {"Mg": {"Vzz_1e21_V_per_m2": 0.02}, "Au1": {"Vzz_1e21_V_per_m2": -5.34, "asymmetry": 0.0, "Vzz_axis": "along c", "isotope": "197Au", "quadrupole_coupling_size_MHz": 70.6, "highest_NQR_line_MHz": 35.3}, "Au2": {"Vzz_1e21_V_per_m2": 8.65, "asymmetry": 0.47, "Vzz_axis": "at right angles to c", "isotope": "197Au", "quadrupole_coupling_size_MHz": 114, "highest_NQR_line_MHz": 59.3}, "Al": {"Vzz_1e21_V_per_m2": 1.11, "asymmetry": 0.0, "isotope": "27Al", "quadrupole_coupling_size_MHz": 3.94, "highest_NQR_line_MHz": 1.18}}}, "structure": {"cell": {"a": 4.235, "c": 6.945}, "sites": [["Mg", "1a", 0, 0, 0], ["Au", "1c", 0.5, 0.5, 0], ["Au", "4i", 0, 0.5, 0.2847], ["Al", "1d", 0.5, 0.5, 0.5]], "relaxed_in": "r²SCAN", "starting_structure": "a guess, made by putting other elements into another crystal's structure, and relaxing or resizing it with learned potentials"}, "ground_state": {"method": "r²SCAN", "program": "dft", "energy_above_hull_meV_per_atom": 5, "magnetic_order": "none"}, "notes_on_the_results": {"notes": ["At Au1, a coarser mesh of k-points changes the gradient by 12%.", "By Löwdin's projections in the DFT code, Au1's d orbitals hold 9.76 electrons, and dxy + dx²−y² − (dxz + dyz)/2 − dz² is +0.03, with z along the axis of Vzz; Au2's d orbitals hold 9.73 electrons, and dxy + dx²−y² − (dxz + dyz)/2 − dz² is −0.07, with z along the axis of Vzz. These counts move charge from anions to cations, so they compare only between sites with like neighbours, and to about 0.03 electron. A positive imbalance makes Vzz more positive, but uneven p orbitals, which aren't counted, often outweigh it.", "The gradient at Au1 and Au2 is less sure than the known error says. Those of linear gold(I) were 11 to 38% too small, and those of square-planar gold(III) up to 1.9 mm/s off, most of all where the measured one is near zero.", "At Mg and Al, a coarser mesh of k-points may change the gradient by up to a quarter, or by 0.04 × 10²¹ V/m² where it is small.", "At Mg the asymmetry comes out as 0.00, and 25Mg's coupling and highest NQR line as 0.115 and 0.035 MHz. Only Vzz is given as a value, and it shows only that the gradient is near zero, since in a metal so small a one may be mostly the k-mesh's noise."]}, "run_times": {"this_property": ["r²SCAN single point with electric field gradients (7 atoms, 3,136 k-points): 50 s on 4 vCPUs (Intel Xeon).", "r²SCAN single point with electric field gradients on a coarser k-mesh as a check (7 atoms, 1,452 k-points): 40 s on 4 vCPUs (Intel Xeon).", "r²SCAN single point (7 atoms, 640 k-points): 19 s on 4 vCPUs (AMD EPYC).", "Together these used 7.3 vCPU-minutes."]}}